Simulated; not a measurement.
{"material": "amorphous SiO₂/largely crystalline HfO₂ with an oxide layer of 75% Sr and 25% Nb", "family": "dipole layers between amorphous silica and largely crystalline hafnia", "design": {"dopant": "Nb", "codopant": "Sr", "share": 75}, "added_cations_1e14_per_cm2": {"Nb": 1.81, "Sr": 5.44}, "method": "Learned potentials made this structure. NEP89 quenched the two films, and PET-MAD relaxed them, and then, with every mass set to 25 u, melted the middle of the stack at 5000 K, held it at 3200 K for 4.5 ps, cooled it to 1400 K in 9 ps and then to 100 K, and relaxed it. r²SCAN at 500 eV (PAW, Γ point, dipole correction) then relaxed it for up to 12 steps, towards 0.12 eV/Å. Atoms tagged 0 stayed where the potentials put them, and those tagged 2 moved as one body. The undoped stacks' and crystalline oxides' values were calculated beforehand in the DFT code, with the same PAW files. A threshold shift is the vacuum step of a blank, which is the same stack with a layer of HfO₂, less this stack's.", "check_against_measurements": "This method missed its check: for six elements, differences between mean shifts were 0.32 V off, where 0.25 was allowed and predicting no change gives 0.44. That supports a large change's direction, and not its size. The other quantities are unchecked. No measured shift was compared for Nb. Measured with Sr alone, in other stacks: the most negative of five caps of unknown dose (Kirsch et al., Applied Physics Letters, 2008), whose shifts were 0.25 to 0.6 V in size (Sivasubramani et al., VLSI Symposium 2007).", "limits": "There is no silicon channel, gate metal or fixed charge, and the layer was put at the interface by hand. The potentials have no explicit long-range electrostatics. PET-MAD's energies favour large dipoles more than r²SCAN's do, so it probably exaggerates differences between layers. The slab's free faces can set its gap. The melt's height is fixed by an assumed volume for each oxide, which the added thickness mostly repeats.", "note": "This is one small glass. Its step scatters from glass to glass by 0.6 to 1.2 V, depending on the layer, so only the mean of many is a prediction. A state's shares are as the DFT code divides it among the atoms, and another division would give other shares.", "zero_of_the_shifts": "The blank only adds HfO₂ to HfO₂, which should shift nothing, yet its vacuum step lies 0.26 ± 0.05 V from that of the stack with no layer, for an unknown cause. So the zero of these shifts is unsure by about that much, and those from the blank were mostly more negative than the measured ones.", "threshold_shift_of_all_cells_V": {"mean": -0.974, "standard_error": 0.083, "cells": 128, "mean_from_the_stack_with_no_layer": -0.709}, "r2SCAN": {"vacuum_step_hafnia_less_silica_eV": 0.934, "slab_gap_eV": 3.082, "highest_filled_state_shares": {"O": 0.95, "Si": 0.0, "Hf": 0.04, "Sr": 0.01, "Nb": 0.0}, "lowest_empty_state_shares": {"O": 0.72, "Si": 0.2, "Hf": 0.0, "Sr": 0.07, "Nb": 0.0}, "threshold_shift_V": -2.024, "largest_force_left_eV_per_angstrom": 0.496, "dopants": {"Nb": {"effective_coordination_number": 4.98, "oxygen_bond_angstrom": 1.949, "share_of_its_oxygens_on_Si": 0.1, "share_of_its_oxygens_on_Hf": 0.7}, "Sr": {"effective_coordination_number": 4.64, "oxygen_bond_angstrom": 2.484, "share_of_its_oxygens_on_Si": 0.36, "share_of_its_oxygens_on_Hf": 0.73}}, "Si_O_Si_bridges": 44, "oxygens_on_one_Si": 8, "O_O_bonds": 0}, "structure_from_the_learned_potentials": {"cell_angstrom": [10.5, 10.5, 29.0], "elements": "O O O Si O O Si Si O O O O O O Si O O Si Si O O O Si O O Si Si Si Si O O O Si Si O O O O O O O O O Si O Si O O O O O O Si Si Si O Si O Si O Si O O Si O Si Si O O O O O O O Hf Hf O O O Hf O O O Hf O Hf Hf O O O O Hf O Hf O O Hf O Hf O Hf O O Hf O Hf O O O O O O Hf O O O O Hf Hf Hf O O O O O Hf O Hf O O O Hf Hf Hf O O Hf O Hf O O O O O Sr Sr O O Nb O O O Sr Sr O Nb Sr O O Sr O O O", "tags": "0101010001001100011110011111000000101000011100110011001110000000111100112121111221111222211111112111122221221222211122112221111212112112212211211111111111111111111", "positions_angstrom": [[1.491, 1.993, 8.68], [1.396, 0.35, 10.937], [9.067, 2.102, 5.175], [4.026, 8.422, 11.936], [9.126, 8.83, 7.332], [9.963, 9.563, 15.385], [10.117, 4.784, 8.056], [3.852, 3.66, 6.344], [1.049, 8.034, 7.399], [4.35, 7.256, 12.925], [8.272, 7.332, 5.332], [5.706, 0.946, 7.902], [7.488, 2.437, 9.306], [0.228, 10.188, 8.764], [5.2, 6.271, 6.958], [8.322, 10.027, 5.137], [3.523, 3.583, 7.904], [0.638, 0.958, 9.656], [0.282, 0.457, 15.06], [10.189, 6.653, 14.998], [7.961, 8.351, 11.18], [2.605, 4.09, 5.431], [10.39, 8.672, 8.335], [3.521, 8.039, 10.397], [8.909, 4.438, 13.77], [8.852, 3.051, 10.053], [6.634, 9.085, 10.611], [8.323, 5.092, 12.445], [1.323, 4.971, 5.806], [8.034, 4.657, 5.528], [4.728, 7.453, 5.952], [4.507, 6.543, 8.406], [7.152, 0.854, 8.653], [3.943, 8.838, 6.248], [2.058, 4.109, 10.252], [4.949, 4.838, 6.254], [9.692, 4.395, 9.559], [9.481, 3.463, 7.352], [6.614, 1.457, 5.456], [8.233, 0.871, 7.434], [0.058, 4.29, 5.066], [7.243, 10.447, 9.946], [2.314, 2.904, 12.739], [4.32, 8.047, 9.016], [1.112, 4.947, 7.434], [1.286, 8.006, 5.786], [9.848, 1.797, 10.208], [3.799, 2.526, 10.297], [4.82, 10.1, 5.821], [6.773, 6.34, 7.219], [8.195, 3.706, 11.396], [10.027, 7.737, 9.614], [9.26, 3.594, 5.735], [5.319, 1.043, 6.311], [2.67, 3.032, 9.174], [4.199, 4.615, 11.874], [1.252, 9.861, 12.238], [9.29, 6.03, 7.417], [9.034, 8.709, 5.708], [0.013, 8.662, 5.058], [8.076, 6.075, 6.335], [2.578, 8.879, 5.398], [1.52, 6.485, 5.309], [8.101, 0.973, 5.811], [5.885, 8.412, 9.322], [3.064, 3.529, 11.513], [9.5, 7.759, 11.177], [2.772, 9.301, 12.52], [3.565, 8.89, 7.827], [4.25, 2.17, 5.915], [0.112, 8.687, 11.938], [5.44, 9.317, 11.69], [6.871, 5.478, 23.235], [7.952, 3.96, 20.299], [4.159, 5.715, 23.335], [4.609, 9.07, 19.618], [0.178, 1.791, 18.178], [2.923, 9.109, 18.437], [7.857, 7.637, 16.439], [4.275, 1.813, 23.375], [8.183, 0.364, 23.377], [5.214, 3.704, 19.876], [10.216, 6.5, 17.671], [9.447, 9.106, 19.615], [8.065, 7.639, 19.102], [6.94, 7.406, 22.549], [1.377, 3.671, 21.766], [5.237, 7.428, 23.768], [10.457, 3.596, 23.354], [7.125, 0.278, 15.487], [4.917, 5.779, 17.843], [1.566, 3.411, 18.204], [0.24, 8.931, 17.821], [1.442, 0.196, 18.13], [8.262, 1.374, 20.99], [0.098, 7.344, 20.06], [9.533, 9.186, 23.17], [10.055, 4.045, 18.776], [3.983, 5.381, 19.633], [5.741, 3.564, 14.277], [8.778, 2.308, 19.239], [7.999, 8.164, 23.942], [8.286, 6.288, 21.404], [9.149, 5.215, 22.929], [5.666, 2.062, 21.942], [4.732, 2.158, 18.619], [2.689, 2.222, 22.293], [4.869, 5.502, 21.52], [0.679, 10.232, 19.998], [2.305, 5.128, 22.772], [2.954, 0.104, 23.534], [8.458, 9.119, 21.46], [6.361, 3.984, 21.787], [2.7, 6.968, 20.311], [3.364, 9.689, 21.196], [7.149, 2.203, 18.078], [10.232, 6.875, 23.415], [4.148, 9.042, 23.004], [5.09, 5.368, 13.762], [6.799, 0.225, 17.329], [4.606, 3.763, 23.849], [5.467, 0.123, 23.495], [7.994, 3.402, 22.833], [5.766, 8.881, 17.686], [5.466, 7.216, 19.609], [9.12, 5.751, 19.568], [2.413, 3.96, 20.086], [9.36, 1.907, 22.712], [5.072, 6.469, 15.486], [0.181, 0.458, 23.322], [7.658, 5.43, 18.012], [3.385, 5.509, 16.444], [6.803, 0.222, 21.869], [1.586, 7.377, 18.501], [8.499, 0.028, 18.599], [2.852, 7.456, 23.23], [1.662, 0.326, 21.801], [3.282, 4.818, 14.56], [1.269, 6.933, 22.023], [5.774, 8.877, 21.602], [0.294, 2.009, 21.216], [0.01, 5.193, 21.333], [0.811, 8.902, 22.138], [5.572, 0.353, 19.669], [0.958, 4.638, 13.908], [4.124, 8.783, 15.788], [3.689, 3.495, 17.41], [9.931, 1.809, 15.052], [6.563, 6.942, 17.91], [1.631, 0.455, 16.047], [2.426, 7.272, 16.51], [0.834, 0.202, 13.514], [9.342, 4.514, 16.345], [5.871, 4.434, 10.304], [4.911, 1.004, 16.976], [9.706, 7.85, 16.249], [3.662, 2.396, 15.117], [2.308, 5.498, 18.28], [9.364, 6.249, 11.803], [7.712, 2.075, 14.111], [6.798, 5.603, 12.374], [2.769, 1.552, 18.85], [1.333, 4.054, 16.314]]}, "structure_after_r2SCAN": {"cell_angstrom": [10.5, 10.5, 29.0], "elements": "O O O Si O O Si Si O O O O O O Si O O Si Si O O O Si O O Si Si Si Si O O O Si Si O O O O O O O O O Si O Si O O O O O O Si Si Si O Si O Si O Si O O Si O Si Si O O O O O O O Hf Hf O O O Hf O O O Hf O Hf Hf O O O O Hf O Hf O O Hf O Hf O Hf O O Hf O Hf O O O O O O Hf O O O O Hf Hf Hf O O O O O Hf O Hf O O O Hf Hf Hf O O Hf O Hf O O O O O Sr Sr O O Nb O O O Sr Sr O Nb Sr O O Sr O O O", "tags": "0101010001001100011110011111000000101000011100110011001110000000111100112121111221111222211111112111122221221222211122112221111212112112212211211111111111111111111", "positions_angstrom": [[1.491, 1.993, 8.68], [1.446, 0.321, 10.911], [9.067, 2.102, 5.175], [4.02, 8.391, 11.791], [9.126, 8.83, 7.332], [9.445, 10.072, 15.18], [10.117, 4.784, 8.056], [3.852, 3.66, 6.344], [1.049, 8.034, 7.399], [4.374, 6.948, 12.292], [8.272, 7.332, 5.332], [5.706, 0.946, 7.902], [7.524, 2.412, 9.303], [0.203, 10.194, 8.772], [5.2, 6.271, 6.958], [8.322, 10.027, 5.137], [3.523, 3.583, 7.904], [0.646, 0.961, 9.668], [0.135, 0.615, 14.836], [9.196, 7.26, 14.813], [7.999, 8.376, 11.15], [2.605, 4.09, 5.431], [10.39, 8.672, 8.335], [3.42, 8.224, 10.264], [9.028, 4.523, 13.677], [8.847, 3.057, 10.069], [6.65, 9.067, 10.613], [8.376, 5.208, 12.412], [1.323, 4.971, 5.806], [8.034, 4.657, 5.528], [4.728, 7.453, 5.952], [4.507, 6.543, 8.406], [7.152, 0.854, 8.653], [3.943, 8.838, 6.248], [2.28, 3.904, 10.423], [4.949, 4.838, 6.254], [9.739, 4.374, 9.555], [9.481, 3.463, 7.352], [6.614, 1.457, 5.456], [8.233, 0.871, 7.434], [0.058, 4.29, 5.066], [7.224, 10.425, 9.922], [2.741, 2.411, 12.77], [4.329, 8.066, 8.99], [1.112, 4.947, 7.434], [1.286, 8.006, 5.786], [9.876, 1.819, 10.255], [3.891, 2.199, 10.173], [4.82, 10.1, 5.821], [6.773, 6.34, 7.219], [8.16, 3.805, 11.348], [10.023, 7.714, 9.567], [9.26, 3.594, 5.735], [5.319, 1.043, 6.311], [2.764, 2.914, 9.202], [4.551, 4.158, 11.937], [1.317, 9.804, 12.188], [9.29, 6.03, 7.417], [9.034, 8.709, 5.708], [0.013, 8.662, 5.058], [8.076, 6.075, 6.335], [2.578, 8.879, 5.398], [1.52, 6.485, 5.309], [8.101, 0.973, 5.811], [5.908, 8.336, 9.338], [3.383, 3.137, 11.533], [9.533, 7.772, 11.135], [2.808, 9.19, 12.527], [3.565, 8.89, 7.827], [4.25, 2.17, 5.915], [0.165, 8.678, 11.848], [5.434, 9.302, 11.661], [6.267, 5.968, 23.06], [7.455, 4.441, 20.079], [3.555, 6.205, 23.16], [4.018, 9.463, 19.512], [-0.361, 2.25, 17.871], [2.352, 9.538, 18.239], [7.135, 8.448, 16.386], [3.671, 2.302, 23.199], [7.579, 0.853, 23.202], [4.711, 4.231, 19.728], [9.656, 7.034, 17.427], [8.912, 9.557, 19.488], [7.562, 8.101, 18.945], [6.336, 7.895, 22.373], [0.773, 4.161, 21.59], [4.633, 7.918, 23.592], [9.853, 4.085, 23.179], [6.332, 0.944, 15.366], [4.319, 6.363, 17.632], [1.061, 3.868, 18.052], [-0.319, 9.421, 17.655], [0.897, 0.659, 18.015], [7.665, 1.86, 20.806], [-0.425, 7.797, 19.861], [8.929, 9.676, 22.995], [9.564, 4.54, 18.567], [3.438, 5.866, 19.436], [6.042, 4.076, 14.513], [8.241, 2.79, 19.084], [7.395, 8.653, 23.766], [7.682, 6.778, 21.228], [8.545, 5.705, 22.753], [5.062, 2.552, 21.766], [4.19, 2.594, 18.62], [2.085, 2.712, 22.117], [4.265, 5.992, 21.345], [0.088, 10.737, 19.84], [1.701, 5.618, 22.596], [2.35, 0.594, 23.359], [7.854, 9.609, 21.284], [5.757, 4.474, 21.611], [2.206, 7.493, 20.066], [2.741, 10.181, 21.021], [6.525, 2.585, 18.039], [9.628, 7.365, 23.239], [3.544, 9.532, 22.829], [4.972, 5.571, 13.786], [6.226, 0.616, 17.266], [4.002, 4.252, 23.674], [4.863, 0.613, 23.319], [7.39, 3.892, 22.658], [5.107, 9.352, 17.652], [4.997, 7.632, 19.514], [8.557, 6.205, 19.404], [1.86, 4.452, 19.924], [8.756, 2.397, 22.536], [4.535, 6.887, 15.204], [-0.423, 0.947, 23.146], [7.126, 5.945, 17.756], [2.873, 5.849, 16.21], [6.199, 0.712, 21.693], [1.043, 7.814, 18.253], [7.964, 0.455, 18.411], [2.248, 7.945, 23.055], [1.058, 0.816, 21.626], [3.188, 4.806, 14.419], [0.665, 7.423, 21.848], [5.17, 9.366, 21.426], [-0.331, 2.522, 21.005], [-0.586, 5.683, 21.153], [0.207, 9.392, 21.962], [5.0, 0.776, 19.623], [0.96, 3.847, 13.83], [3.353, 9.38, 15.872], [3.28, 3.927, 17.316], [10.018, 2.034, 14.48], [6.019, 7.443, 17.798], [1.319, 0.624, 15.965], [1.859, 7.62, 16.257], [0.896, 0.05, 13.497], [8.968, 5.142, 16.088], [5.964, 4.966, 10.33], [4.303, 1.319, 17.064], [9.002, 8.423, 16.136], [4.216, 2.58, 15.07], [1.78, 5.93, 18.072], [9.424, 6.264, 11.687], [7.69, 2.307, 14.024], [6.888, 5.805, 12.368], [2.18, 2.042, 18.768], [0.939, 4.519, 16.132]]}, "run_times": ["melt and quench of 2 cells with the learned potential PET-MAD, 64 runs (163 atoms): 3,030 to 8,620 s each on 4 vCPUs (AMD EPYC, Intel Xeon).", "r²SCAN relaxation, 128 runs (163 atoms): 146 to 1,236 s each on 16 vCPUs (AMD EPYC, Intel Xeon).", "HSE06 single point, 4 runs (163 atoms): 432 to 804 s each on 16 vCPUs (AMD EPYC)."]}